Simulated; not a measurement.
{"material": "P4/nmm BiOCl(001) on monolayer WS₂", "what": "A dielectric film's permittivity, and the inverse capacitance of its ideal interface, calculated in r²SCAN+rVV10", "check_against_measurements": "The interface capacitance from this method failed its check against measurements, so it is only an ideal, abrupt interface's and shouldn't be taken for a real device's. On six measured capacitors it did worse than guessing, being about 60 m²/F too low for two of amorphous Al₂O₃, for which sapphire stood in, and from 7 too low to 9 too high for the others. The permittivities were far better than guessing, but also missed the bars that were set beforehand: the static one through a few crystals with soft modes, and the electronic one narrowly.", "cell": {"method": "Both lattices are from r²SCAN+rVV10 in VASP, and the channel is strained to fit the film. This is the pair's smallest fit, whose faces needn't be those that would grow. The learned potential PET-MAD, with D3's dispersion, relaxed 32 placings and chose the endings and how the two lie, on a thicker channel that was then cut to one layer. r²SCAN+rVV10 in our DFT code then relaxed the stack to 0.01 eV/Å, within any symmetry that it nearly had, and with the channel's furthest plane of atoms held where that potential left it. The DFT runs have no spin. It wasn't searched for unstable modes, and nothing tests whether the two would react.", "film": {"bulk_lattice_lengths_A": [3.893, 3.893, 7.352], "atoms": 240, "thickness_between_outer_atoms_A": 34.7, "plane_at_the_interface_before_relaxing": "8 Cl"}, "channel": {"bulk_lattice_lengths_A": [3.167, 3.167, 12.419], "atoms": 42, "thickness_between_outer_atoms_A": 3.1, "plane_at_the_interface_before_relaxing": "14 S", "strain_in_the_plane": "+0.4% and −0.7%"}, "shortest_distance_across": "3.48 Å, from the channel's S to the film's Cl"}, "with_frozen_ions": {"method": "r²SCAN+rVV10, with electrons and then holes drawn in by a charged sheet over the film. The ions are frozen.", "program": "our DFT code", "no_value": "It ran out of memory. It ran out of memory."}, "bulk_crystal": {"method": "The dielectric response of the film's bulk crystal in r²SCAN+rVV10, along the film's normal, at 0 K and in a fixed cell", "program": "our DFT code", "known_error": "Against measurements, the electronic value was 5% too high on average (41 crystals). The static one was a median of 5% off (43), but up to 60% too high where a mode is soft, and over three times too high in rutile.", "pressure_at_this_lattice_GPa": -0.1, "static_permittivity": 11.8, "electronic_permittivity": 4.77}, "structure": {"about": "As relaxed above. The first 240 atoms are the film's.", "cell_in_the_plane_A": [[3.893, 3.893], [-15.572, 15.572]], "symbols": "Cl Bi O O Bi Cl Cl Bi O O Bi Cl Cl Bi O O Bi Cl Cl Bi O O Bi Cl Cl Bi O O Bi Cl Cl Bi O O Bi Cl Cl Bi O O Bi Cl Cl Bi O O Bi Cl Cl Bi O O Bi Cl Cl Bi O O Bi Cl Cl Bi O O Bi Cl Cl Bi O O Bi Cl Cl Bi O O Bi Cl Cl Bi O O Bi Cl Cl Bi O O Bi Cl Cl Bi O O Bi Cl Cl Bi O O Bi Cl Cl Bi O O Bi Cl Cl Bi O O Bi Cl Cl Bi O O Bi Cl Cl Bi O O Bi Cl Cl Bi O O Bi Cl Cl Bi O O Bi Cl Cl Bi O O Bi Cl Cl Bi O O Bi Cl Cl Bi O O Bi Cl Cl Bi O O Bi Cl Cl Bi O O Bi Cl Cl Bi O O Bi Cl Cl Bi O O Bi Cl Cl Bi O O Bi Cl Cl Bi O O Bi Cl Cl Bi O O Bi Cl Cl Bi O O Bi Cl Cl Bi O O Bi Cl Cl Bi O O Bi Cl Cl Bi O O Bi Cl Cl Bi O O Bi Cl Cl Bi O O Bi Cl Cl Bi O O Bi Cl S W S S W S S W S S W S S W S S W S S W S S W S S W S S W S S W S S W S S W S S W S", "positions_A": "-9.76 11.76 46.98; -11.70 13.71 45.62; -11.70 11.76 44.37; -9.76 13.71 44.37; -9.76 11.76 43.11; -11.70 13.71 41.78; -9.76 11.76 39.58; -11.70 13.71 38.25; -11.70 11.76 37.00; -9.76 13.71 37.00; -9.76 11.76 35.75; -11.70 13.71 34.42; -9.76 11.77 32.22; -11.70 13.71 30.89; -11.70 11.77 29.64; -9.76 13.71 29.64; -9.76 11.77 28.39; -11.70 13.71 27.06; -9.76 11.77 24.86; -11.70 13.71 23.53; -11.70 11.77 22.28; -9.76 13.71 22.28; -9.76 11.77 21.03; -11.70 13.71 19.70; -9.76 11.77 17.50; -11.70 13.71 16.17; -11.70 11.77 14.92; -9.76 13.72 14.92; -9.76 11.77 13.67; -11.69 13.72 12.32; -9.76 15.66 46.98; -11.70 17.60 45.62; -11.70 15.66 44.37; -13.65 13.71 44.37; -9.76 15.66 43.11; -11.70 17.60 41.78; -9.76 15.66 39.58; -11.70 17.60 38.25; -11.70 15.66 37.00; -9.76 17.60 37.00; -9.76 15.66 35.75; -11.70 17.60 34.42; -9.76 15.66 32.22; -11.70 17.60 30.89; -11.70 15.66 29.64; -9.76 17.60 29.64; -9.76 15.66 28.39; -11.70 17.60 27.06; -9.76 15.66 24.86; -11.70 17.61 23.53; -11.70 15.66 22.28; -9.76 17.61 22.28; -9.76 15.66 21.03; -11.70 17.61 19.70; -9.76 15.66 17.50; -11.70 17.61 16.17; -11.70 15.66 14.92; -9.76 17.60 14.92; -9.76 15.66 13.67; -11.72 17.59 12.32; -5.86 7.87 46.98; -7.81 9.82 45.62; -7.81 7.87 44.37; -5.87 9.82 44.37; -5.87 7.87 43.11; -7.81 9.82 41.78; -5.86 7.87 39.58; -7.81 9.82 38.25; -7.81 7.87 37.00; -5.86 9.82 37.00; -5.86 7.87 35.75; -7.81 9.82 34.42; -5.86 7.87 32.22; -7.81 9.82 30.89; -7.81 7.87 29.64; -5.86 9.82 29.64; -5.86 7.87 28.39; -7.81 9.82 27.06; -5.86 7.87 24.86; -7.81 9.82 23.53; -7.81 7.87 22.28; -5.86 9.82 22.28; -5.86 7.87 21.03; -7.81 9.82 19.70; -5.86 7.87 17.50; -7.81 9.82 16.17; -7.81 7.87 14.92; -5.86 9.82 14.92; -5.87 7.87 13.67; -7.83 9.80 12.32; -5.86 11.76 46.98; -7.81 13.71 45.62; -7.81 11.76 44.37; -9.76 9.82 44.37; -5.87 11.76 43.11; -7.81 13.71 41.78; -5.86 11.76 39.58; -7.81 13.71 38.25; -7.81 11.76 37.00; -9.76 9.82 37.00; -5.86 11.76 35.75; -7.81 13.71 34.42; -5.86 11.77 32.22; -7.81 13.71 30.89; -7.81 11.77 29.64; -9.76 9.82 29.64; -5.86 11.77 28.39; -7.81 13.71 27.06; -5.86 11.77 24.86; -7.81 13.71 23.53; -7.81 11.77 22.28; -9.76 9.82 22.28; -5.86 11.77 21.03; -7.81 13.71 19.70; -5.86 11.77 17.50; -7.81 13.71 16.17; -7.81 11.77 14.92; -9.76 9.82 14.92; -5.86 11.77 13.67; -7.80 13.72 12.32; -1.97 3.98 46.98; -3.92 5.92 45.62; -3.92 3.98 44.37; -1.97 5.92 44.37; -1.97 3.98 43.11; -3.92 5.92 41.78; -1.97 3.98 39.58; -3.92 5.93 38.25; -3.92 3.98 37.00; -1.97 5.93 37.00; -1.97 3.98 35.75; -3.92 5.93 34.42; -1.97 3.98 32.22; -3.92 5.93 30.89; -3.92 3.98 29.64; -1.97 5.93 29.64; -1.97 3.98 28.39; -3.92 5.93 27.06; -1.97 3.98 24.86; -3.92 5.93 23.53; -3.92 3.98 22.28; -1.97 5.93 22.28; -1.97 3.98 21.03; -3.92 5.93 19.70; -1.97 3.98 17.50; -3.92 5.93 16.17; -3.92 3.98 14.92; -1.97 5.92 14.92; -1.97 3.98 13.67; -3.92 5.92 12.32; -1.97 7.87 46.98; -3.92 9.82 45.62; -3.92 7.87 44.37; -5.87 5.92 44.37; -1.97 7.87 43.11; -3.92 9.82 41.78; -1.97 7.87 39.58; -3.92 9.82 38.25; -3.92 7.87 37.00; -1.97 9.82 37.00; -1.97 7.87 35.75; -3.92 9.82 34.42; -1.97 7.87 32.22; -3.92 9.82 30.89; -3.92 7.87 29.64; -1.97 9.82 29.64; -1.97 7.87 28.39; -3.92 9.82 27.06; -1.97 7.87 24.86; -3.92 9.82 23.53; -3.92 7.87 22.28; -1.97 9.82 22.28; -1.97 7.87 21.03; -3.92 9.82 19.70; -1.97 7.87 17.50; -3.92 9.82 16.17; -3.91 7.87 14.92; -5.86 5.93 14.92; -1.97 7.87 13.67; -3.90 9.84 12.32; -13.65 15.66 46.98; -0.03 2.03 45.62; -0.03 0.09 44.37; 1.92 2.03 44.37; -13.65 15.66 43.11; -0.03 2.03 41.78; -13.65 15.66 39.58; -0.03 2.03 38.25; -0.03 0.09 37.00; 1.92 2.03 37.00; -13.65 15.66 35.75; -0.03 2.03 34.42; -13.65 15.66 32.22; -0.02 2.03 30.89; -0.02 0.09 29.64; 1.92 2.03 29.64; -13.65 15.66 28.39; -0.02 2.03 27.06; -13.65 15.66 24.86; -0.02 2.03 23.53; -0.02 0.09 22.28; 1.92 2.03 22.28; -13.65 15.66 21.03; -0.02 2.03 19.70; -13.65 15.66 17.50; -0.03 2.03 16.17; 3.87 3.98 14.92; 1.92 2.03 14.92; -13.65 15.66 13.67; -0.01 2.05 12.32; 1.92 3.98 46.98; -0.03 5.92 45.62; -0.03 3.98 44.37; -1.97 2.03 44.37; 1.92 3.98 43.11; -0.03 5.92 41.78; 1.92 3.98 39.58; -0.03 5.93 38.25; -0.03 3.98 37.00; -1.97 2.03 37.00; 1.92 3.98 35.75; -0.03 5.93 34.42; 1.92 3.98 32.22; -0.02 5.93 30.89; -0.02 3.98 29.64; -1.97 2.03 29.64; 1.92 3.98 28.39; -0.02 5.93 27.06; 1.92 3.98 24.86; -0.02 5.93 23.53; -0.02 3.98 22.28; -1.97 2.03 22.28; 1.92 3.98 21.03; -0.02 5.93 19.70; 1.92 3.98 17.50; -0.02 5.93 16.17; -0.02 3.98 14.92; -1.97 2.04 14.92; 1.92 3.98 13.67; -0.03 5.92 12.32; -0.33 4.26 6.00; -2.09 4.73 7.57; -0.33 4.26 9.13; -2.55 6.49 6.00; -4.32 6.95 7.57; -2.55 6.49 9.13; -3.38 3.43 6.00; -1.26 7.79 7.56; -3.38 3.44 9.13; -4.78 8.71 6.00; -6.54 9.17 7.57; -4.78 8.71 9.13; -5.61 5.65 6.00; -3.48 10.01 7.57; -5.62 5.65 9.13; -7.00 10.94 6.00; -8.76 11.40 7.57; -7.00 10.94 9.13; -7.83 7.88 6.00; -5.70 12.23 7.56; -7.84 7.88 9.13; -9.23 13.16 6.00; -10.99 13.62 7.57; -9.23 13.16 9.13; -10.06 10.11 6.00; -7.93 14.46 7.57; -10.06 10.10 9.13; -11.45 15.39 6.00; -13.21 15.85 7.57; -11.45 15.39 9.13; -12.29 12.33 6.00; -10.15 16.68 7.57; -12.29 12.32 9.13; 1.90 2.04 6.00; 0.13 2.50 7.57; 1.90 2.04 9.13; -14.51 14.55 6.00; 3.19 3.33 7.57; -14.50 14.56 9.13; -1.16 1.20 6.00; 0.96 5.56 7.57; -1.17 1.20 9.13"}, "run_times": ["structure search with the learned potential PET-MAD and D3 (324 atoms): 776 s on 16 vCPUs (AMD EPYC).", "r²SCAN+rVV10 relaxation of the stack in our DFT code, with no result: 361 s on 32 vCPUs (AMD EPYC).", "r²SCAN+rVV10 relaxation of the stack in our DFT code, with no result: 376 s on 60 vCPUs (Intel Xeon).", "r²SCAN+rVV10 relaxation of the stack in our DFT code (282 atoms): 2,085 s on 60 vCPUs (Intel Xeon).", "r²SCAN+rVV10 gating of the stack in our DFT code, with no result, 2 runs: 1,021 to 1,076 s each on 60 vCPUs (Intel Xeon).", "r²SCAN+rVV10 dielectric response of the bulk crystal in our DFT code (6 atoms): 39 s on 16 vCPUs (AMD EPYC)."]}